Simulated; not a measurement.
{"material": "amorphous SiO₂/largely crystalline HfO₂ with an oxide layer of 75% Sr and 25% Sc", "family": "dipole layers between amorphous silica and largely crystalline hafnia", "design": {"dopant": "Sc", "codopant": "Sr", "share": 75}, "added_cations_1e14_per_cm2": {"Sc": 1.81, "Sr": 5.44}, "method": "Learned potentials made this structure. NEP89 quenched the two films, and PET-MAD relaxed them, and then, with every mass set to 25 u, melted the middle of the stack at 5000 K, held it at 3200 K for 4.5 ps, cooled it to 1400 K in 9 ps and then to 100 K, and relaxed it. r²SCAN at 500 eV (PAW, Γ point, dipole correction) then relaxed it for up to 12 steps, towards 0.12 eV/Å. Atoms tagged 0 stayed where the potentials put them, and those tagged 2 moved as one body. The undoped stacks' and crystalline oxides' values were calculated beforehand in the DFT code, with the same PAW files. A threshold shift is the vacuum step of a blank, which is the same stack with a layer of HfO₂, less this stack's.", "check_against_measurements": "This method missed its check: for six elements, differences between mean shifts were 0.32 V off, where 0.25 was allowed and predicting no change gives 0.44. That supports a large change's direction, and not its size. The other quantities are unchecked. Measured with Sc alone, in other stacks: −0.05 V for a whole film of its oxide, with fixed charge taken out (Adachi et al., ECS Transactions 11(4), 157, 2007). Measured with Sr alone, in other stacks: the most negative of five caps of unknown dose (Kirsch et al., Applied Physics Letters, 2008), whose shifts were 0.25 to 0.6 V in size (Sivasubramani et al., VLSI Symposium 2007).", "limits": "There is no silicon channel, gate metal or fixed charge, and the layer was put at the interface by hand. The potentials have no explicit long-range electrostatics. PET-MAD's energies favour large dipoles more than r²SCAN's do, so it probably exaggerates differences between layers. The slab's free faces can set its gap. The melt's height is fixed by an assumed volume for each oxide, which the added thickness mostly repeats.", "note": "This is one small glass. Its step scatters from glass to glass by 0.6 to 1.2 V, depending on the layer, so only the mean of many is a prediction. A state's shares are as the DFT code divides it among the atoms, and another division would give other shares.", "zero_of_the_shifts": "The blank only adds HfO₂ to HfO₂, which should shift nothing, yet its vacuum step lies 0.26 ± 0.05 V from that of the stack with no layer, for an unknown cause. So the zero of these shifts is unsure by about that much, and those from the blank were mostly more negative than the measured ones.", "threshold_shift_of_all_cells_V": {"mean": -0.955, "standard_error": 0.077, "cells": 127, "mean_from_the_stack_with_no_layer": -0.691}, "r2SCAN": {"vacuum_step_hafnia_less_silica_eV": 0.299, "slab_gap_eV": 3.793, "highest_filled_state_shares": {"O": 0.96, "Si": 0.0, "Hf": 0.04, "Sr": 0.0, "Sc": 0.0}, "lowest_empty_state_shares": {"O": 0.7, "Si": 0.18, "Hf": 0.04, "Sr": 0.08, "Sc": 0.0}, "threshold_shift_V": -1.594, "largest_force_left_eV_per_angstrom": 0.075, "dopants": {"Sc": {"effective_coordination_number": 5.58, "oxygen_bond_angstrom": 2.082, "share_of_its_oxygens_on_Si": 0.1, "share_of_its_oxygens_on_Hf": 0.8}, "Sr": {"effective_coordination_number": 4.69, "oxygen_bond_angstrom": 2.499, "share_of_its_oxygens_on_Si": 0.42, "share_of_its_oxygens_on_Hf": 0.58}}, "Si_O_Si_bridges": 45, "oxygens_on_one_Si": 6, "O_O_bonds": 0}, "structure_from_the_learned_potentials": {"cell_angstrom": [10.5, 10.5, 29.0], "elements": "O O Si O O O O Si O O O Si O O O Si O Si Si O O O O O O O Si O Si Si O O O Si O O Si O Si O Si O O O O Si O O Si O Si O O O O Si O O Si O O Si Si O O Si Si O Si Si O O O O Hf O O O O O O O O O Hf Hf O Hf Hf O O Hf O Hf O O O Hf O Hf Hf O O O O O O Hf Hf O O O Hf Hf O O Hf O Hf O O Hf O O O Hf O O O O Hf Hf O Hf O O O Hf O O O O Hf Hf Sr O Sc O Sr Sr O O Sr O O O O O Sc Sr Sr", "tags": "10001001100001100100101100100110101011111001100111110011100001001111001122121112221222121112211211212121222122111212121122221221111222112111212111111111111111111", "positions_angstrom": [[6.55, 9.291, 9.931], [10.329, 9.98, 5.584], [3.38, 1.358, 6.287], [6.757, 5.049, 8.481], [0.887, 9.261, 9.951], [6.169, 8.656, 5.784], [4.841, 9.188, 7.966], [4.837, 9.312, 12.126], [5.678, 4.95, 13.885], [3.032, 5.545, 5.359], [8.821, 7.913, 5.66], [7.364, 7.682, 6.327], [7.902, 3.769, 6.512], [7.948, 7.354, 10.561], [3.462, 1.817, 10.584], [0.332, 0.782, 6.402], [10.494, 8.426, 7.692], [4.295, 2.073, 9.223], [10.331, 9.633, 8.781], [9.469, 2.91, 8.508], [9.24, 5.353, 9.773], [4.723, 3.605, 9.108], [4.78, 6.226, 10.003], [5.548, 1.017, 9.306], [10.488, 4.592, 6.804], [1.016, 7.548, 5.393], [9.985, 3.913, 9.706], [3.54, 8.05, 6.021], [9.413, 3.357, 6.947], [3.801, 6.63, 11.289], [9.736, 3.229, 11.157], [0.295, 0.471, 8.006], [9.974, 0.32, 12.146], [10.304, 8.426, 6.062], [2.388, 7.212, 10.782], [1.853, 0.997, 5.967], [1.159, 8.213, 11.147], [8.655, 5.405, 12.306], [3.479, 1.549, 12.173], [4.339, 2.785, 12.869], [0.823, 0.113, 12.932], [9.912, 2.078, 6.08], [6.963, 6.157, 6.024], [5.99, 4.276, 11.22], [0.985, 4.408, 9.275], [3.625, 4.202, 6.125], [1.872, 6.428, 7.524], [4.355, 7.764, 12.355], [7.757, 8.428, 9.387], [4.247, 9.58, 10.594], [5.619, 4.831, 9.698], [1.469, 9.098, 12.496], [3.558, 1.579, 7.894], [3.666, 2.724, 5.435], [3.702, 5.249, 12.139], [5.217, 9.914, 9.345], [6.354, 9.315, 12.691], [4.324, 0.111, 5.82], [2.386, 6.914, 6.041], [5.187, 4.408, 6.492], [7.48, 7.823, 7.927], [9.093, 6.338, 11.056], [4.714, 9.126, 6.365], [2.556, 3.998, 7.348], [10.396, 7.228, 11.404], [9.476, 3.969, 12.658], [5.002, 4.332, 12.596], [1.94, 1.372, 12.626], [6.7, 4.818, 6.87], [1.29, 4.928, 7.76], [0.277, 4.385, 13.429], [8.856, 9.624, 9.366], [6.337, 5.624, 23.577], [1.087, 8.378, 21.816], [3.051, 3.354, 18.058], [1.079, 5.65, 21.625], [2.616, 1.718, 19.219], [0.779, 7.143, 17.818], [9.787, 4.495, 19.947], [4.591, 8.38, 21.804], [4.59, 0.405, 21.62], [6.338, 0.374, 23.572], [4.641, 7.277, 17.955], [2.835, 5.625, 23.571], [9.84, 9.498, 22.114], [8.086, 1.661, 23.209], [2.897, 4.512, 19.942], [8.086, 6.91, 23.206], [1.127, 0.424, 19.534], [1.001, 9.694, 17.933], [9.721, 3.144, 16.163], [4.587, 1.662, 23.203], [4.586, 3.128, 21.814], [4.619, 0.626, 19.425], [6.323, 4.534, 19.952], [9.837, 8.062, 23.641], [4.618, 4.675, 17.881], [9.772, 8.377, 18.458], [6.335, 8.065, 23.628], [4.59, 5.909, 19.511], [4.587, 6.915, 23.198], [6.18, 8.153, 15.947], [6.335, 2.815, 23.638], [9.81, 9.729, 20.01], [1.083, 3.126, 21.813], [9.834, 5.621, 23.577], [8.093, 8.375, 21.816], [7.265, 8.932, 14.552], [9.832, 4.244, 22.106], [9.834, 2.813, 23.634], [2.742, 6.994, 19.515], [6.344, 7.068, 19.716], [8.026, 5.883, 19.522], [2.834, 4.246, 22.106], [9.812, 7.002, 19.897], [2.84, 8.064, 23.628], [2.842, 8.426, 18.005], [9.84, 0.372, 23.586], [9.697, 3.346, 18.173], [4.566, 9.816, 17.882], [2.835, 2.814, 23.634], [2.84, 9.497, 22.103], [8.093, 0.399, 21.628], [4.588, 5.65, 21.621], [8.121, 7.256, 17.933], [1.085, 1.661, 23.206], [2.842, 0.373, 23.57], [2.957, 3.035, 16.114], [8.124, 9.741, 17.954], [6.327, 9.736, 19.868], [8.066, 0.626, 19.434], [6.337, 4.246, 22.108], [8.084, 3.121, 21.814], [1.084, 6.912, 23.205], [10.039, 1.702, 19.333], [8.081, 4.59, 17.949], [8.084, 5.649, 21.625], [1.058, 5.809, 19.444], [2.866, 9.751, 19.952], [4.709, 2.047, 17.929], [1.083, 0.403, 21.625], [2.802, 7.974, 16.105], [6.344, 9.497, 22.103], [6.35, 8.448, 18.156], [0.694, 8.303, 15.116], [4.224, 0.206, 12.813], [8.118, 2.016, 15.741], [0.744, 0.137, 14.53], [4.418, 6.265, 15.76], [4.761, 1.543, 15.584], [8.816, 7.821, 14.637], [8.065, 1.956, 17.837], [7.919, 5.178, 15.107], [6.383, 1.736, 19.728], [7.429, 0.385, 14.777], [8.458, 3.027, 13.516], [6.574, 3.115, 16.013], [1.098, 4.23, 18.052], [6.377, 3.237, 18.227], [7.866, 1.057, 12.12], [1.094, 2.673, 14.798]]}, "structure_after_r2SCAN": {"cell_angstrom": [10.5, 10.5, 29.0], "elements": "O O Si O O O O Si O O O Si O O O Si O Si Si O O O O O O O Si O Si Si O O O Si O O Si O Si O Si O O O O Si O O Si O Si O O O O Si O O Si O O Si Si O O Si Si O Si Si O O O O Hf O O O O O O O O O Hf Hf O Hf Hf O O Hf O Hf O O O Hf O Hf Hf O O O O O O Hf Hf O O O Hf Hf O O Hf O Hf O O Hf O O O Hf O O O O Hf Hf O Hf O O O Hf O O O O Hf Hf Sr O Sc O Sr Sr O O Sr O O O O O Sc Sr Sr", "tags": "10001001100001100100101100100110101011111001100111110011100001001111001122121112221222121112211211212121222122111212121122221221111222112111212111111111111111111", "positions_angstrom": [[6.563, 9.34, 9.896], [10.329, 9.98, 5.584], [3.38, 1.358, 6.287], [6.757, 5.049, 8.481], [0.935, 9.208, 9.881], [6.169, 8.656, 5.784], [4.841, 9.188, 7.966], [4.797, 9.245, 12.065], [5.784, 4.942, 13.773], [3.032, 5.545, 5.359], [8.821, 7.913, 5.66], [7.364, 7.682, 6.327], [7.902, 3.769, 6.512], [7.91, 7.345, 10.531], [3.422, 1.785, 10.543], [0.332, 0.782, 6.402], [10.494, 8.426, 7.692], [4.288, 2.079, 9.222], [10.331, 9.633, 8.781], [9.469, 2.91, 8.508], [9.264, 5.382, 9.704], [4.723, 3.605, 9.108], [4.775, 6.21, 9.985], [5.538, 1.024, 9.314], [10.488, 4.592, 6.804], [1.016, 7.548, 5.393], [9.992, 3.93, 9.684], [3.54, 8.05, 6.021], [9.413, 3.357, 6.947], [3.775, 6.566, 11.27], [9.724, 3.232, 11.1], [0.295, 0.471, 8.006], [10.063, 0.314, 11.841], [10.304, 8.426, 6.062], [2.351, 7.112, 10.754], [1.853, 0.997, 5.967], [1.159, 8.169, 11.095], [8.583, 5.383, 12.213], [3.498, 1.524, 12.134], [4.414, 2.735, 12.774], [0.799, 0.093, 12.787], [9.912, 2.078, 6.08], [6.963, 6.157, 6.024], [6.042, 4.24, 11.162], [1.0, 4.402, 9.265], [3.625, 4.202, 6.125], [1.872, 6.428, 7.524], [4.278, 7.72, 12.333], [7.748, 8.437, 9.381], [4.216, 9.516, 10.537], [5.627, 4.828, 9.686], [1.486, 9.075, 12.421], [3.558, 1.579, 7.894], [3.666, 2.724, 5.435], [3.733, 5.176, 12.104], [5.208, 9.921, 9.337], [6.337, 9.202, 12.525], [4.324, 0.111, 5.82], [2.386, 6.914, 6.041], [5.187, 4.408, 6.492], [7.48, 7.823, 7.927], [9.067, 6.333, 11.011], [4.714, 9.126, 6.365], [2.556, 3.998, 7.348], [10.355, 7.243, 11.358], [9.404, 3.969, 12.584], [5.073, 4.282, 12.54], [1.97, 1.327, 12.598], [6.7, 4.818, 6.87], [1.29, 4.928, 7.76], [0.204, 4.426, 13.334], [8.86, 9.619, 9.362], [6.266, 5.413, 23.201], [1.016, 8.167, 21.44], [2.984, 3.146, 17.738], [1.007, 5.439, 21.249], [2.514, 1.492, 18.861], [0.541, 6.794, 17.35], [9.71, 4.291, 19.575], [4.52, 8.169, 21.428], [4.518, 0.194, 21.243], [6.266, 0.163, 23.196], [4.602, 7.107, 17.623], [2.763, 5.414, 23.195], [9.768, 9.287, 21.738], [8.014, 1.45, 22.833], [2.824, 4.327, 19.573], [8.014, 6.698, 22.83], [1.052, 0.18, 19.17], [0.952, 9.404, 17.569], [9.581, 3.19, 15.857], [4.516, 1.451, 22.827], [4.514, 2.917, 21.438], [4.575, 0.438, 19.106], [6.232, 4.342, 19.588], [9.765, 7.851, 23.265], [4.525, 4.505, 17.52], [9.691, 8.125, 18.069], [6.263, 7.854, 23.252], [4.509, 5.708, 19.152], [4.515, 6.704, 22.822], [6.138, 8.026, 15.649], [6.263, 2.604, 23.262], [9.742, 9.509, 19.62], [1.011, 2.914, 21.437], [9.763, 5.41, 23.201], [8.022, 8.164, 21.44], [7.28, 8.841, 14.34], [9.761, 4.033, 21.73], [9.762, 2.602, 23.258], [2.626, 6.797, 19.071], [6.29, 6.88, 19.374], [7.934, 5.68, 19.184], [2.762, 4.035, 21.73], [9.727, 6.805, 19.536], [2.769, 7.853, 23.252], [2.883, 8.302, 17.678], [9.769, 0.161, 23.209], [9.616, 3.141, 17.855], [4.527, 9.671, 17.5], [2.763, 2.603, 23.257], [2.768, 9.286, 21.726], [8.021, 0.188, 21.252], [4.517, 5.438, 21.245], [8.028, 6.999, 17.512], [1.014, 1.45, 22.829], [2.77, 0.162, 23.194], [2.941, 2.782, 15.808], [8.057, 9.513, 17.577], [6.251, 9.539, 19.498], [8.032, 0.417, 19.053], [6.266, 4.035, 21.732], [8.012, 2.91, 21.438], [1.012, 6.7, 22.829], [9.995, 1.465, 18.949], [7.983, 4.391, 17.629], [8.013, 5.438, 21.248], [0.965, 5.593, 19.038], [2.823, 9.536, 19.568], [4.634, 1.873, 17.673], [1.011, 0.192, 21.248], [2.786, 7.857, 15.782], [6.272, 9.286, 21.727], [6.305, 8.257, 17.829], [0.67, 8.255, 14.938], [4.242, 0.162, 12.742], [8.021, 2.021, 15.353], [0.549, 0.121, 14.358], [4.354, 6.094, 15.444], [4.707, 1.23, 15.396], [8.822, 7.724, 14.459], [8.027, 1.758, 17.461], [8.081, 5.364, 15.27], [6.361, 1.524, 19.378], [7.453, 0.295, 14.471], [8.419, 2.923, 13.333], [6.398, 2.916, 15.753], [1.03, 3.973, 17.693], [6.31, 3.036, 17.88], [7.907, 0.971, 11.938], [0.999, 2.644, 14.63]]}, "run_times": ["melt and quench of 2 cells with the learned potential PET-MAD, 64 runs (161 atoms): 1,983 to 5,101 s each on 4 vCPUs (AMD EPYC, Intel Xeon).", "r²SCAN relaxation, 127 runs (161 atoms): 94 to 748 s each on 16 vCPUs (AMD EPYC, Intel Xeon).", "HSE06 single point, 4 runs (161 atoms): 388 to 964 s each on 16 vCPUs (AMD EPYC, Intel Xeon)."]}